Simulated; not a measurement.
{"formula": "Hf4CoSi", "space_group": "I422", "property": "magnetic ground state among collinear orders", "method": {"name": "r²SCAN", "program": "dft", "known_error": "On metals of V to Ni other than oxides and halides in our tests, it told rightly whether a magnet has a net moment or is an antiferromagnet in 82 of 96, made strong magnets' net moments 14% too large on average, and gave moments to 13 of 22 that have no magnetic order. Its competing phases and elements may have used any of our builds. Put on one zero, their energies agreed within 0.13 meV per atom in nine of ten, but about one magnetic run in fifty ended in another state."}, "notes": ["The moments are spins alone, and a site's is that within a sphere whose radius is about 0.4 of its atom's shortest bond.", "The values with spin–orbit coupling rest on a further run, with no atom moved and the spins started along c. All the others leave it out.", "r²SCAN puts the magnetic metals Cr, Fe and Co too low in energy beside many of their compounds, so one that has been made can seem unstable, most of all where that element is among its competing phases.", "Plain r²SCAN's moments in the antiferromagnetic metals that we tested were about right where the measured ones are large, but 1 to 2 μB too high where those are about 2 μB or less. Plain r²SCAN also gives moments, small or large, to many metals that have no magnetic order."], "caution": "Some of these results are doubtful; see the notes after them.", "values": {"magnetic_order": "antiferromagnetic", "kind_of_order_is_decided_in_this_method": true, "net_moment_μB_per_formula_unit": 0.0, "site_moments_μB": {"Co": [1.19, -1.19]}, "with_spin_orbit": {"sizes_of_spin_moments_μB": {"Co": 1.18}}, "without_it_on_the_same_k_points": {"sizes_of_spin_moments_μB": {"Co": 1.19}}, "list_of_orders": [{"order": "the ground state's order (spins opposed in half of the Co–Co pairs at 5.27 Å, all at 5.30 Å and all at 6.44 Å)", "energy_meV_per_magnetic_atom": -67}, {"order": "spins opposed in half of the Co–Co pairs at 5.27 Å, all at 5.30 Å and none at 6.44 Å", "energy_meV_per_magnetic_atom": -58}, {"order": "spins opposed in half of the Co–Co pairs at 5.27 Å, all at 5.30 Å and half at 6.44 Å", "energy_meV_per_magnetic_atom": -56}, {"order": "parallel spins", "energy_meV_per_magnetic_atom": 0}, {"order": "spins opposed in all of the Co–Co pairs at 5.27 Å, none at 5.30 Å and none at 6.44 Å", "energy_meV_per_magnetic_atom": 19.3}]}, "structure": {"cell": {"a": 6.414, "c": 5.334}, "sites": [["Hf", "8j", 0.1628, 0.6628, 0.25], ["Co", "2a", 0, 0, 0], ["Si", "2b", 0, 0, 0.5]], "relaxed_in": "r²SCAN", "starting_structure": "a calculated one from the Open Quantum Materials Database"}, "ground_state": {"method": "r²SCAN", "program": "dft", "energy_above_hull_meV_per_atom": 82}, "notes_on_the_results": {"notes": ["By their coarse meshes of k-points, the list's energies can be several meV off.", "Spins are opposed in half of the Co–Co pairs at 5.26 Å and in all at 5.33 Å. The spins form (111) layers 1.7 Å apart, two up and two down.", "This is the lowest state found from seven collinear starts. The list's distances and energies, per Co, are from rougher runs with fewer k-points, on the structure relaxed from parallel spins. With the two compared states relaxed and with the full k-points, this state lies 73 meV per Co below parallel spins. The list leaves out further states, from +6.5 up."]}}